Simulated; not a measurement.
{"formula": "KCuFe(PO4)2", "space_group": "P2_1/c", "property": "magnetic ground state among collinear orders", "method": {"name": "r²SCAN+U (U = 2.5 eV on Fe)", "program": "dft", "known_error": "On oxides and halides with a U in our tests, it told rightly whether a magnet has a net moment or is an antiferromagnet in 158 of 184, missed measured ordered moments by 0.3 μB on average, and gave an order to 10 of 11 that really have none. Its competing phases and elements may have used any of our builds. Put on one zero, their energies agreed within 0.13 meV per atom in nine of ten, but about one magnetic run in fifty ended in another state."}, "notes": ["The moments are spins alone, and a site's is that within a sphere whose radius is about 0.4 of its atom's shortest bond.", "A label such as O1 counts that element's sites, in the structure's order."], "caution": "Some of these results are doubtful; see the notes after them.", "values": {"magnetic_order": "antiferromagnetic", "kind_of_order_is_decided_in_this_method": true, "net_moment_μB_per_formula_unit": 0.0, "site_moments_μB": {"Cu": [0.68, -0.68], "Fe": [4.03, -4.03], "O1": [0.08, -0.08], "O2": [0.08, -0.08], "O3": [0.08, -0.08], "O4": [0.05, -0.05], "O5": [0.05, -0.05], "O6": [0.06, -0.06]}, "list_of_orders": [{"order": "the ground state's order (spins opposed in all of the Cu–Cu pairs at 3.06 Å, all of the Cu–Fe pairs at 3.61 Å and half at 4.67 Å)", "energy_meV_per_magnetic_atom": -24}, {"order": "spins opposed in none of the Cu–Cu pairs at 3.06 Å, all of the Cu–Fe pairs at 3.61 Å and half at 4.67 Å", "energy_meV_per_magnetic_atom": -22}, {"order": "spins opposed in all of the Cu–Cu pairs at 3.06 Å, all of the Cu–Fe pairs at 3.61 Å and none at 4.67 Å", "energy_meV_per_magnetic_atom": -19.8}, {"order": "Cu opposed to Fe (spins opposed in none of the Cu–Cu pairs at 3.06 Å, all of the Cu–Fe pairs at 3.61 Å and all at 4.67 Å)", "energy_meV_per_magnetic_atom": -17.2}, {"order": "parallel spins", "energy_meV_per_magnetic_atom": 0}]}, "structure": {"cell": {"a": 7.996, "b": 9.937, "c": 9.095, "beta": 116.24}, "sites": [["K", "4e", 0.1562, 0.1364, 0.0743], ["Cu", "4e", 0.4197, 0.1211, 0.552], ["Fe", "4e", 0.2289, 0.6257, 0.2432], ["P", "4e", 0.12, 0.5865, 0.8503], ["P", "4e", 0.487, 0.159, 0.8578], ["O", "4e", 0.0314, 0.5142, 0.2545], ["O", "4e", 0.0999, 0.7068, 0.7389], ["O", "4e", 0.1021, 0.6304, 0.0035], ["O", "4e", 0.3134, 0.521, 0.8966], ["O", "4e", 0.3428, 0.2349, 0.8931], ["O", "4e", 0.3445, 0.6144, 0.4894], ["O", "4e", 0.3914, 0.0367, 0.7418], ["O", "4e", 0.4591, 0.7464, 0.759]], "relaxed_in": "r²SCAN+U (U = 2.5 eV on Fe)", "starting_structure": "a measured one from the Crystallography Open Database"}, "ground_state": {"method": "r²SCAN+U", "program": "dft", "energy_above_hull_meV_per_atom": 0}, "notes_on_the_results": {"notes": ["By their coarse meshes of k-points, the list's energies can be several meV off.", "Spins are opposed in all of the Cu–Cu pairs at 3.07 Å and in all of the Cu–Fe pairs at 3.61 Å.", "This is the lowest state found from 23 collinear starts. The list's distances and energies, per Cu or Fe atom, are from rougher runs with fewer k-points, on the structure relaxed from parallel spins. With the two compared states relaxed and with the full k-points, this state lies 24 meV per Cu or Fe atom below parallel spins. The list leaves out further states, from −18.5 up.", "The crystal has moments on Cu, which has no U, and in our tests on such compounds the gap in r²SCAN+U was typically a third of HSE06's."]}}